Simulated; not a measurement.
{"material": "YZn5", "space_group": "P6/mmm (191)", "method": "Plane-wave PAW DFT in our DFT code, on a perfect, fully ordered crystal, which may really be disordered, or stable only at another pressure or temperature. The main method, r²SCAN, relaxed it at 0 K within its space group, and searched its primitive cell for a lower electronic or magnetic state. Its Fermi surface is in r²SCAN, PBEsol, LAK (the meta-GGA of Lebeda, Aschebrock and Kümmel), HSE06 and r²SCAN with spin–orbit coupling, all from that structure and any moments, with no further search. Spin–orbit coupling is left out unless it's named. The interpolated bands were cut into sheets at a row of energies, for a thermal mean at 295 K, and Chambers's formula was summed over the electrons' semiclassical orbits on them, without magnetic breakdown. Except in any section on phonons, the scattering isn't calculated. Every state is assumed to have either the same mean free path λ or the same relaxation time, whose size then cancels from the weak-field Hall coefficient. In r²SCAN, PBEsol, LAK, HSE06 and r²SCAN with spin–orbit coupling the sheets are the program's coarser ones, since the run with the usual ones failed. The Hall tensors for assumed scattering in r²SCAN, PBEsol, LAK, HSE06 and r²SCAN with spin–orbit coupling, at 295 K, and any bands' parts of them, come instead from further runs, in which our own code summed the weak-field limit of Chambers's formula over the sheets' triangles, with no orbits. Those sheets were cut at the usual accuracy, though in r²SCAN, LAK and HSE06 without the program's optional refinement.", "definitions": "The Hall tensor R is that of E = (R B) × J, and is negative for electrons. Its mean is a third of its trace. The Hall density is 1/|eR|, from that mean, and counts the carriers only for a single round pocket. ρλ is the resistivity times an equal path, and its mean is that of the mean conductivity. The Hall mobility is the size of the mean R over the mean resistivity, so in an anisotropic metal it mixes directions. It's left out where the anisotropy is extreme, or puts it above the mobility for every choice of axes. The ballistic conductance is per area of the named plane. x lies along a, y in the plane of a and b, and z at right angles to both.", "tests": "Our tests, as shares of a Hall tensor's largest component (or of 0.5e-10 m³/C, if that is more), for assumed scattering: in the main method, finer meshes and sheets moved about 4,000 metals' tensors at 0 K by a median 0.3%, about one in 100 by over 10%, and the worst by 56%. Our own sum over the triangles stands in for the orbits where the usual sheets failed, where ρλ differs over tenfold between directions, or where the tensors at 0 and 295 K lie very far apart. In PBEsol, VASP with BoltzTraP2 repeated 131 cells of up to 8 atoms within a median 2.5% for equal paths and 5% for equal times, though a tenth were over about 20% off, and the worst 73%. The finer settings moved the mean transverse magnetoresistance at 100 T nm by a median 0.3% of itself and up to 20%, where it's over 0.001%. HSE06's k-mesh is twice as coarse as the others', and neither it nor the phonons' meshes were tested.", "lab_check": "Our Hall coefficients missed their lab check, which was fixed beforehand for equal paths. In 15 nonmagnetic compounds at room temperature, two of them silicides and none an aluminide, the main method's differed from the measured ones by a median 59%, with one sign wrong, and 5 of 14 elements' signs were wrong too. For equal times the compounds' differed by 57%, with no sign wrong. With the phonons' own scattering they differed by 39%, with no sign wrong, in the 14 that gave a value. Most of the measurements are of films or were read off figures, and three doubtful ones were left out. Other studies of three of our worst misses, which we looked for only afterwards, differ from those used by up to tenfold and lie nearer to ours, so these figures may overstate our errors up to twofold.", "series": ["The Y–Zn system: Hall coefficients", "Crystals in P6/mmm with 2+3 Zn and 1 X in the primitive cell: Hall coefficients", "Crystals in P6/mmm with 1 Y and 2+3 X in the primitive cell: Hall coefficients"], "with_the_phonons'_scattering": "Its phonons weren't calculated, so its stability is unchecked too.", "Hall_coefficient_at_295_K_for_assumed_scattering_1e-10_m3_C": {"r²SCAN": {"equal_mean_free_paths": {"field along a": 1.93, "field along c": 2.29, "mean": 2.05}, "equal_relaxation_times": {"field along a": 2.19, "field along c": 3.5, "mean": 2.63}}, "PBEsol": {"equal_mean_free_paths": {"field along a": 1.98, "field along c": 2.33, "mean": 2.1}, "equal_relaxation_times": {"field along a": 2.63, "field along c": 3.95, "mean": 3.07}}, "LAK": {"equal_mean_free_paths": {"field along a": 2.01, "field along c": 2.03, "mean": 2.02}, "equal_relaxation_times": {"field along a": 1.98, "field along c": 3.18, "mean": 2.38}}, "HSE06": {"equal_mean_free_paths": {"field along a": 1.95, "field along c": 2.32, "mean": 2.07}, "equal_relaxation_times": {"field along a": 2.02, "field along c": 3.33, "mean": 2.46}}, "r²SCAN with spin–orbit coupling": {"equal_mean_free_paths": {"field along a": 1.92, "field along c": 2.27, "mean": 2.04}, "equal_relaxation_times": {"field along a": 2.18, "field along c": 3.49, "mean": 2.62}}}, "its_mean_for_equal_paths": {"sign": "All 5 methods with a value have it positive, though they share that assumption.", "range_across_methods_1e-10_m3_C": 0.08, "as_percent_of_their_mean_size": 3.9}, "from_that_mean": {"r²SCAN": {"sign": "as of holes", "Hall_density_1e22_per_cm3": 3.04, "Hall_density_per_atom": 0.504, "Hall_mobility_for_each_nm_of_path_cm2_V_s": 1.47}, "PBEsol": {"sign": "as of holes", "Hall_density_1e22_per_cm3": 2.98, "Hall_density_per_atom": 0.492, "Hall_mobility_for_each_nm_of_path_cm2_V_s": 1.5}, "LAK": {"sign": "as of holes", "Hall_density_1e22_per_cm3": 3.1, "Hall_density_per_atom": 0.512, "Hall_mobility_for_each_nm_of_path_cm2_V_s": 1.42}, "HSE06": {"sign": "as of holes", "Hall_density_1e22_per_cm3": 3.01, "Hall_density_per_atom": 0.498, "Hall_mobility_for_each_nm_of_path_cm2_V_s": 1.47}, "r²SCAN with spin–orbit coupling": {"sign": "as of holes", "Hall_density_1e22_per_cm3": 3.06, "Hall_density_per_atom": 0.506, "Hall_mobility_for_each_nm_of_path_cm2_V_s": 1.46}}, "by_band_in_r²SCAN_for_equal_paths": {"about": "The bands near the Fermi level, upwards in energy, but for those with next to no part. Two that a screw axis sticks together on a face of the zone count as one.", "bands": [{"percent_of_the_conductivity": 0.0, "part_of_the_mean_Hall_coefficient_1e-10_m3_C": 0.017}, {"percent_of_the_conductivity": 0.0, "part_of_the_mean_Hall_coefficient_1e-10_m3_C": 0.039}, {"percent_of_the_conductivity": 32.1, "part_of_the_mean_Hall_coefficient_1e-10_m3_C": 2.36}, {"percent_of_the_conductivity": 63.9, "part_of_the_mean_Hall_coefficient_1e-10_m3_C": 0.115}, {"percent_of_the_conductivity": 4.0, "part_of_the_mean_Hall_coefficient_1e-10_m3_C": -0.481}]}, "magnetoresistance": {"about": "The rise of the resistivity in a field, in % and to no finer than 0.001, for equal paths. It depends only on the field times the path. A mean is over fields and currents along x, y and z. These values have no lab check.", "transverse_mean": {"r²SCAN": {"100 T nm": 2.3, "1000 T nm": 48.0}, "PBEsol": {"100 T nm": 2.2, "1000 T nm": 48.0}, "LAK": {"100 T nm": 2.3, "1000 T nm": 47.0}, "HSE06": {"100 T nm": 2.3, "1000 T nm": 48.0}, "r²SCAN with spin–orbit coupling": {"100 T nm": 2.3, "1000 T nm": 48.0}}, "longitudinal_mean": {"r²SCAN": {"100 T nm": 1.1, "1000 T nm": 19.0}, "PBEsol": {"100 T nm": 1.1, "1000 T nm": 19.0}, "LAK": {"100 T nm": 1.1, "1000 T nm": 19.0}, "HSE06": {"100 T nm": 1.1, "1000 T nm": 19.0}, "r²SCAN with spin–orbit coupling": {"100 T nm": 1.1, "1000 T nm": 19.0}}, "in_r²SCAN_at_100_T_nm": {"field along x": {"current along x": 1.2, "current along y": 2.5, "current along z": 2.0}, "field along y": {"current along x": 2.4, "current along y": 1.3, "current along z": 2.0}, "field along z": {"current along x": 2.4, "current along y": 2.4, "current along z": 0.78}}}, "Fermi_surface": {"r²SCAN": {"rho_lambda_1e-16_ohm_m2": {"along a": 14.5, "along c": 13.0, "mean": 14.0}, "mean_speed_1e5_m_s": 8.22, "ballistic_conductance_1e15_S_m2": {"(0001)": 0.506, "(10-10)": 0.496, "(11-20)": 0.515, "(10-11)": 0.56}}, "PBEsol": {"rho_lambda_1e-16_ohm_m2": {"along a": 14.7, "along c": 12.8, "mean": 14.0}, "mean_speed_1e5_m_s": 7.44, "ballistic_conductance_1e15_S_m2": {"(0001)": 0.521, "(10-10)": 0.493, "(11-20)": 0.512, "(10-11)": 0.56}}, "LAK": {"rho_lambda_1e-16_ohm_m2": {"along a": 14.6, "along c": 13.4, "mean": 14.1}, "mean_speed_1e5_m_s": 8.43, "ballistic_conductance_1e15_S_m2": {"(0001)": 0.49, "(10-10)": 0.491, "(11-20)": 0.512, "(10-11)": 0.551}}, "HSE06": {"rho_lambda_1e-16_ohm_m2": {"along a": 14.6, "along c": 13.2, "mean": 14.1}, "mean_speed_1e5_m_s": 9.19, "ballistic_conductance_1e15_S_m2": {"(0001)": 0.497, "(10-10)": 0.49, "(11-20)": 0.511, "(10-11)": 0.554}}, "r²SCAN with spin–orbit coupling": {"rho_lambda_1e-16_ohm_m2": {"along a": 14.5, "along c": 13.0, "mean": 14.0}, "mean_speed_1e5_m_s": 8.22, "ballistic_conductance_1e15_S_m2": {"(0001)": 0.506, "(10-10)": 0.495, "(11-20)": 0.515, "(10-11)": 0.56}}}, "at_0_K": {"Hall_coefficient_1e-10_m3_C": {"r²SCAN": {"equal_mean_free_paths": {"field along a": 1.81, "field along c": 2.31, "mean": 1.97}, "equal_relaxation_times": {"field along a": 2.22, "field along c": 3.55, "mean": 2.66}}}, "largest_change_of_a_component_with_finer_meshes_and_sheets_in_r²SCAN": {"equal_mean_free_paths": {"1e-10_m3_C": 0.001, "percent_of_the_largest_component": 0.0}, "equal_relaxation_times": {"1e-10_m3_C": 0.006, "percent_of_the_largest_component": 0.2}}}, "copper_calculated_likewise": {"Hall_coefficient_at_295_K_1e-10_m3_C": {"with_the_phonons'_scattering": {"r²SCAN": -0.399, "PBEsol": -0.389, "RPBE": -0.477}, "equal_mean_free_paths": {"r²SCAN": -0.357, "PBEsol": -0.358, "LAK": -0.35, "HSE06": -0.375}, "equal_relaxation_times": {"r²SCAN": -0.452, "PBEsol": -0.453, "LAK": -0.444, "HSE06": -0.472}}, "transverse_magnetoresistance_at_100_T_nm_percent": {"r²SCAN": 0.027, "PBEsol": 0.027, "LAK": 0.027, "HSE06": 0.028}}, "structure_in_r²SCAN": {"conventional_cell": {"lengths_A": [5.2706, 5.2706, 4.1256], "angles_deg": [90.0, 90.0, 120.0]}, "primitive_vectors_A": [[5.2706, 0.0, 0.0], [-2.6353, 4.5644, 0.0], [0.0, 0.0, 4.1256]], "fractional_sites": [["Y", 0.0, 0.0, 0.0], ["Zn", 0.3333, 0.6667, 0.0], ["Zn", 0.6667, 0.3333, 0.0], ["Zn", 0.5, 0.0, 0.5], ["Zn", 0.0, 0.5, 0.5], ["Zn", 0.5, 0.5, 0.5]]}, "run_times": ["r²SCAN relaxation of the crystal, with a search for lower electronic states, in our DFT code (6 atoms): 47 s on 32 vCPUs (Intel Xeon).", "r²SCAN Fermi sheets at 295 K, with their orbits in a magnetic field, in our DFT code, in which at least one calculation stopped for want of memory: 65 s on 16 vCPUs (AMD EPYC).", "r²SCAN Fermi sheets at 295 K, with their orbits in a magnetic field, in our DFT code (6 atoms): 53 s on 16 vCPUs (AMD EPYC).", "r²SCAN Fermi sheets at 0 K, with their orbits in a magnetic field, in our DFT code, 2 runs (6 atoms): 22 to 36 s each on 16 vCPUs (AMD EPYC).", "PBEsol Fermi sheets at 295 K, with their orbits in a magnetic field, in our DFT code, in which at least one calculation stopped for want of memory: 81 s on 16 vCPUs (AMD EPYC).", "PBEsol Fermi sheets at 295 K, with their orbits in a magnetic field, in our DFT code (6 atoms): 34 s on 16 vCPUs (AMD EPYC).", "LAK Fermi sheets at 295 K, with their orbits in a magnetic field, in our DFT code, in which at least one calculation stopped for want of memory: 64 s on 16 vCPUs (AMD EPYC).", "LAK Fermi sheets at 295 K, with their orbits in a magnetic field, in our DFT code (6 atoms): 41 s on 16 vCPUs (Intel Xeon).", "HSE06 Fermi sheets at 295 K, with their orbits in a magnetic field, in our DFT code, in which at least one calculation stopped for want of memory: 84 s on 16 vCPUs (Intel Xeon).", "HSE06 Fermi sheets at 295 K, with their orbits in a magnetic field, in our DFT code (6 atoms): 40 s on 16 vCPUs (Intel Xeon).", "r²SCAN with spin–orbit coupling Fermi sheets at 295 K, with their orbits in a magnetic field, in our DFT code, in which at least one calculation stopped for want of memory: 110 s on 16 vCPUs (AMD EPYC).", "r²SCAN with spin–orbit coupling Fermi sheets at 295 K, with their orbits in a magnetic field, in our DFT code (6 atoms): 103 s on 16 vCPUs (Intel Xeon).", "r²SCAN Fermi sheets at 295 K, for the sum over their triangles, in our DFT code (6 atoms): 19 s on 16 vCPUs (AMD EPYC).", "PBEsol Fermi sheets at 295 K, for the sum over their triangles, in our DFT code, 2 runs (6 atoms): 21 to 271 s each on 16 vCPUs (AMD EPYC, Intel Xeon).", "LAK Fermi sheets at 295 K, for the sum over their triangles, in our DFT code (6 atoms): 22 s on 16 vCPUs (AMD EPYC).", "HSE06 Fermi sheets at 295 K, for the sum over their triangles, in our DFT code (6 atoms): 85 s on 16 vCPUs (Intel Xeon).", "r²SCAN with spin–orbit coupling Fermi sheets at 295 K, for the sum over their triangles, in our DFT code (6 atoms): 1,164 s on 16 vCPUs (Intel Xeon)."]}